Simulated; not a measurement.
{"formula": "CrCoNi14", "space_group": "Amm2", "property": "electric field gradients and quadrupole couplings", "method": {"name": "r²SCAN", "program": "our DFT code", "known_error": "In our tests on 74 crystals, none a known magnet or with a U, 83 quadrupole couplings lay typically 10% from the measured ones, but small ones can be far off, and in four salts with nearly degenerate d orbitals Fe's Mössbauer splittings were mostly 1.6 to 3 times too large."}, "notes": ["The gradients are for atoms at rest. Vzz is the tensor's principal value of largest size. A coupling is the size of eQVzz/h, for the isotope's tabulated quadrupole moment Q (Stone, IAEA, INDC(NDS)-0833, 2021). A site's number counts its element's sites in the structure's order.", "The gradients are those of the magnetic state, whose order, uneven filling of the orbitals or slight distortion can give a site a gradient or an asymmetry that the structure's symmetry forbids. Where it makes a site's atoms differ, the largest is given. An NQR line leaves out the hyperfine field of that order, which would split it.", "The remaining notes are on the crystal's structure and ground state.", "r²SCAN puts the magnetic metals Cr, Fe and Co too low in energy beside many of their compounds, so one that has been made can seem unstable, most of all where that element is among its competing phases.", "r²SCAN can give a metal moments that are too large, or that the real one lacks, and can choose the wrong order."], "caution": "Some of these results are doubtful; see the notes after them.", "structure": {"cell": {"a": 8.094, "b": 4.942, "c": 8.562}, "sites": [["Cr", "2a", 0, 0, 0], ["Co", "2a", 0, 0, 0.4994], ["Ni", "2b", 0.5, 0, 0.1693], ["Ni", "2b", 0.5, 0, 0.6685], ["Ni", "4c", 0.2522, 0, 0.8359], ["Ni", "4c", 0.2472, 0, 0.3368], ["Ni", "4d", 0, 0.249, 0.7494], ["Ni", "4e", 0.5, 0.2507, 0.9176], ["Ni", "8f", 0.2513, 0.2509, 0.0859]], "relaxed_in": "r²SCAN", "starting_structure": "a calculated one from the Alexandria database"}, "values": {"sites": {"Cr": {"Vzz_1e21_V_per_m2": null}, "Co": {"Vzz_1e21_V_per_m2": -3.92, "asymmetry": 0.42, "Vzz_axis": "along b (towards a neighbouring Cr)", "isotope": "59Co", "quadrupole_coupling_size_MHz": 39.8, "highest_NQR_line_MHz": 8.38}, "Ni1": {"Vzz_1e21_V_per_m2": -0.86, "asymmetry": 0.23, "isotope": "61Ni", "quadrupole_coupling_size_MHz": 3.38, "highest_NQR_line_MHz": 1.7}, "Ni2": {"Vzz_1e21_V_per_m2": 1.97, "asymmetry": 0.09, "isotope": "61Ni", "quadrupole_coupling_size_MHz": 7.73, "highest_NQR_line_MHz": 3.87}, "Ni3": {"Vzz_1e21_V_per_m2": 1.67, "asymmetry": 0.09, "isotope": "61Ni", "quadrupole_coupling_size_MHz": 6.53, "highest_NQR_line_MHz": 3.27}, "Ni4": {"Vzz_1e21_V_per_m2": 1.06, "asymmetry": 0.33, "isotope": "61Ni", "quadrupole_coupling_size_MHz": 4.13, "highest_NQR_line_MHz": 2.1}, "Ni5": {"Vzz_1e21_V_per_m2": 0.47, "asymmetry": 0.65, "isotope": "61Ni", "quadrupole_coupling_size_MHz": 1.83, "highest_NQR_line_MHz": 0.975}, "Ni6": {"Vzz_1e21_V_per_m2": -0.86, "asymmetry": 0.67, "isotope": "61Ni", "quadrupole_coupling_size_MHz": 3.35, "highest_NQR_line_MHz": 1.79}, "Ni7": {"Vzz_1e21_V_per_m2": -1.06, "asymmetry": 0.8, "isotope": "61Ni", "quadrupole_coupling_size_MHz": 4.14, "highest_NQR_line_MHz": 2.28}}}, "ground_state": {"method": "r²SCAN", "program": "our DFT code", "energy_above_hull_meV_per_atom": 49, "magnetic_order": "ferromagnetic"}, "notes_on_the_results": {"notes": ["In 10²¹ V/m², Vzz comes out as +0.34 (asymmetry 0.28) at Cr. That isn't given as a value, since it changes much with the k-points.", "By Löwdin's projections, Co's d orbitals hold 7.74 electrons, and dxy + dx²−y² − (dxz + dyz)/2 − dz² is −0.17, with z along the axis of Vzz. These counts move charge from anions to cations, so they compare only between sites with like neighbours, and to about 0.03 electron. A positive imbalance makes Vzz more positive, but uneven p orbitals, which aren't counted, often outweigh it.", "The gradient at Ni1, Ni2, Ni3, Ni4, Ni5, Ni6 and Ni7 is less sure than the known error says. In our repeats of gradients over 0.3 × 10²¹ V/m² that passed our other checks, our DFT code's and VASP's sizes differed by over a quarter at 17 of 48 sites of Ni and 12 of 44 of Ir, against 4% of all others.", "At Ni1, Ni2, Ni3, Ni4, Ni5, Ni6 and Ni7, a coarser mesh of k-points may change the gradient by up to a quarter, or by 0.04 × 10²¹ V/m² where it is small."]}, "run_times": {"this_property": ["Our DFT code, r²SCAN single point with electric field gradients, 2 runs (16 atoms, spin-polarised): 6.1 min (480 k-points) and 10 min (1,080 k-points) on 16 vCPUs (Intel Xeon).", "Our DFT code, r²SCAN single point (16 atoms, 1,296 k-points, spin-polarised): 4.0 min on 16 vCPUs (AMD EPYC).", "Together these used 5.4 vCPU-hours."]}}